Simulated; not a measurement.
{"formula": "NH6AsO4", "space_group": "I-42d", "property": "the electronic and static permittivities, Born charges and optical vibrations at Γ", "method": {"name": "the dielectric response, starting from the crystal as relaxed in RPBE", "program": "our DFT code", "run_in": "RPBE", "as_run": ["Our DFT code calculated the response to a field and the vibrations at Γ by perturbation theory in RPBE, for the relaxed crystal."], "by_quantity": ["birefringence: RPBE, of the electrons alone, at long wavelengths; in size", "refractive index: RPBE, of the electrons alone, at long wavelengths"], "in_general": "Perturbation theory gives the electronic permittivity and, except in most magnets, the Born charges. Where it can't take the ground state's functional, another stands in. Harmonic vibrations give the ions' part. Against measurements, r²SCAN's electronic permittivity was typically 5% off (HSE06's 2%), at worst 31% high or 66% low, and the top frequency 3%. Across 120 crystals, r²SCAN's static permittivity was typically 4% off below 20, and 21% above. Our DFT code gives the electrons' response and force constants. A repeat uses VASP. Our own scripts take slopes where runs give only forces or Berry phases, impose symmetry and sum rules, find the modes, and apply Gonze and Lee's formulas.", "caveats": ["In the real crystal, the H of each of the shortest hydrogen bonds lies in one of two places at random. Here it lies midway between them."]}, "notes": ["Our DFT code calculated the response to a field and the vibrations at Γ by perturbation theory in RPBE, for the relaxed crystal."], "caution": "Some of these results are doubtful; see the notes after them.", "structure": {"cell": {"a": 7.591, "c": 8.89}, "sites": [["N", "4a", 0, 0, 0], ["H", "8d", 0.3464, 0.25, 0.125], ["H", "16e", 0.0197, 0.6112, 0.3164], ["As", "4b", 0, 0, 0.5], ["O", "16e", 0.0912, 0.6646, 0.8587]], "relaxed_in": "RPBE", "starting_structure": "a calculated one from the Materials Project"}, "values": {"electronic_permittivity": 2.43, "static_permittivity": null, "refractive_index": 1.557, "birefringence": 0.084, "lowest_optical_vibration_at_Γ_in_cm⁻¹": -807, "highest_vibration_at_Γ_without_the_longitudinal_shift_in_cm⁻¹": 3155, "highest_vibration_at_Γ_with_the_longitudinal_shift_in_cm⁻¹": 3204}, "notes_on_the_results": {"notes": ["Electronic permittivity ε∞, with the ions held: 2.51 in the plane of a and b and 2.25 along c, with a mean of 2.43. Well below the gap and above the vibrations, the mean gives a refractive index of 1.557, and the birefringence is 0.084, with the lower index for a field along c.", "Born charges in e, as means over directions: N −0.70, H1 +1.09 (principal values +0.13, +0.14 and +2.99), H2 +0.52 (principal values +0.19, +0.24 and +1.13), As +3.02, O −1.64 (principal values −2.66, −1.48 and −0.79).", "The static permittivity is too unsure to count as a result. A vibration at Γ is imaginary, at 807i cm⁻¹, so in RPBE the crystal would distort, unless zero-point motion or heat holds it. The ions' response holds only at a minimum. Moving the atoms along the vibration at 807i cm⁻¹ would lower the space group to Fdd2. From the electrons and the real vibrations alone, the static permittivity would be 7.79 in the plane of a and b and 5.77 along c, with a mean of 7.12.", "Optical vibrations at Γ, without the longitudinal shift, run from 807i to 3155 cm⁻¹, and number 69. Other imaginary ones lie at 796i cm⁻¹. The lowest one's kinetic energy is 78% H and 13% O, and the highest one's 91% H. With the field that a long polar wave brings, the highest frequency in any direction is 3204 cm⁻¹.", "By site, the lowest vibration's kinetic energy is 78% H1 and 13% O."], "on_the_method": {"caveats": ["The static permittivity is too unsure to count as a result. A vibration at Γ is imaginary, at 807i cm⁻¹, so in RPBE the crystal would distort, unless zero-point motion or heat holds it.", "Other imaginary ones lie at 796i cm⁻¹."]}}, "run_times": {"this_calculation": ["Our DFT code, RPBE DFPT Γ-point phonons, permittivity and Born charges with their ground state (24 atoms, 45 k-points, 96-point k-mesh for the field's response in a reduced basis): 61 s on 16 vCPUs (AMD EPYC)."]}}